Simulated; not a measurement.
{"formula": "C7H7N3O3", "space_group": "Pmn2_1", "property": "Bader charges", "method": {"name": "r²SCAN+rVV10, with Bader's analysis of the density", "program": "our DFT code", "known_error": "In our tests on over 100 crystals, our DFT code's and VASP's mean charges of an element differed by 0.01 e in the median, and by about 0.3 e at most, in perchlorates, where our DFT code's match a calculation with all the electrons."}, "notes": ["Sites are numbered by element in the order of the structure's list, and are given only where an element's atoms differ by 0.05 e or more.", "A Bader charge is not an oxidation state: in a salt it's usually smaller, and in an alloy it also counts how the atoms share the space.", "Our own script averages the atoms' charges, and gives any maximum of the density on a bond between two like atoms of a non-metal or metalloid to those atoms.", "The remaining notes are on the crystal's structure and ground state.", "In a crystal of molecules, the gap in r²SCAN+rVV10 was typically 35 to 45% narrower than by G₀W₀ in our tests."], "structure": {"cell": {"a": 8.126, "b": 7.027, "c": 6.656}, "sites": [["C", "2a", 0, 0.0507, 0], ["C", "2a", 0, 0.3454, 0.4524], ["C", "2a", 0, 0.4399, 0.2632], ["C", "4b", 0.1449, 0.2054, 0.7258], ["C", "4b", 0.1488, 0.2991, 0.5442], ["H", "2a", 0, 0.8993, 0.9631], ["H", "4b", 0.1105, 0.0876, 0.0835], ["H", "4b", 0.2554, 0.1644, 0.8069], ["H", "4b", 0.2653, 0.3344, 0.4751], ["O", "2a", 0, 0.8913, 0.4063], ["O", "4b", 0.134, 0.7536, 0.6487], ["N", "2a", 0, 0.1594, 0.8112], ["N", "2a", 0, 0.5144, 0.1086], ["N", "2a", 0, 0.7988, 0.5685]], "relaxed_in": "r²SCAN+rVV10", "starting_structure": "a measured one from the Crystallography Open Database"}, "values": {"mean_charges_e": {"C": 0.34, "H": 0.15, "O": -0.59, "N": -0.57}, "charges_of_unlike_sites_e": {"C1": 0.26, "C2": 0.1, "C3": 0.96, "C4": 0.47, "C5": 0.07, "H1": 0.11, "H2": 0.11, "H3": 0.2, "H4": 0.17, "N1": -1.33, "N2": -1.24, "N3": 0.86}, "mean_basin_volumes_Å3": {"C": 10.0, "H": 5.0, "O": 16.0, "N": 12.3}}, "ground_state": {"method": "r²SCAN+rVV10", "program": "our DFT code", "energy_above_hull_meV_per_atom": 460, "magnetic_order": "none"}, "notes_on_the_results": {"notes": ["The remaining notes are on the crystal's structure and ground state.", "Its volume ends 5% smaller than in the measured structure from which it began. The calculation leaves out thermal and zero-point expansion."]}, "run_times": {"this_property": ["Our DFT code, r²SCAN+rVV10 single point with Bader charges (40 atoms, 96 k-points): 22 s on 16 vCPUs (AMD EPYC)."]}}